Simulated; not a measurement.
{"formula": "Sc5Mg2", "space_group": "I4/mmm", "property": "Bader charges", "method": {"name": "r²SCAN, with Bader's analysis of the density", "program": "our DFT code", "known_error": "In our tests on over 100 crystals, our DFT code's and VASP's mean charges of an element differed by 0.01 e in the median, and by about 0.3 e at most, in perchlorates, where our DFT code's match a calculation with all the electrons."}, "notes": ["A Bader charge is not an oxidation state: in a salt it's usually smaller, and in an alloy it also counts how the atoms share the space.", "Our own script averages the atoms' charges, and gives any maximum of the density on a bond between two like atoms of a non-metal or metalloid to those atoms.", "Electrons between the atoms, as in an electride, count as an atom's unless the density has a maximum there.", "The remaining notes are on the crystal's structure and ground state.", "r²SCAN can give a metal moments that are too large, or that the real one lacks, and can choose the wrong order."], "caution": "Some of these results are doubtful; see the notes after them.", "structure": {"cell": {"a": 3.305, "c": 31.287}, "sites": [["Sc", "2a", 0, 0, 0], ["Sc", "4e", 0, 0, 0.1454], ["Sc", "4e", 0, 0, 0.4263], ["Mg", "4e", 0, 0, 0.2827]], "relaxed_in": "r²SCAN", "starting_structure": "a calculated one from the Alexandria database"}, "values": {"mean_charges_e": {"Sc": null, "Mg": -0.38}, "mean_basin_volumes_Å3": {"Sc": 22.2, "Mg": 25.7}, "electrons_outside_the_atoms_per_formula_unit": null}, "ground_state": {"method": "r²SCAN", "program": "our DFT code", "energy_above_hull_meV_per_atom": 29, "magnetic_order": "ferrimagnetic"}, "notes_on_the_results": {"notes": ["The density has maxima away from the nuclei, whose 1.05 electrons per formula unit belong to no atom.", "Some are so faint that a small change of the density could remove them. Sc has +0.36 e with them and about +0.15 without, so its charge is not settled.", "The basins leave out 5% of the cell, where the density is under 0.001 electrons per bohr³ or belongs to no atom.", "The remaining notes are on the crystal's structure and ground state.", "The crystal's relaxation moved far from the starting structure.", "In its magnetic order, a distortion shifts atoms by up to 0.07 Å, which is averaged out in the structure that is given."]}, "run_times": {"this_property": ["Our DFT code, r²SCAN single point with Bader charges (7 atoms, 512 k-points, spin-polarised): 1.9 min on 4 vCPUs (AMD EPYC)."]}}